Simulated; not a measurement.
{"formula": "NaBa3SbO6", "space_group": "R-3c", "property": "electric field gradients and quadrupole couplings", "method": {"name": "r²SCAN", "program": "dft", "known_error": "In our tests on 74 crystals, 83 quadrupole couplings of various elements lay typically 10% from the measured ones, and within 25% four times in five, though small ones can be far off."}, "notes": ["The gradients are for atoms at rest. Vzz is the tensor's principal value of largest size. A coupling is the size of eQVzz/h, for the isotope's tabulated quadrupole moment Q (Stone, IAEA, INDC(NDS)-0833, 2021).", "Spin–orbit coupling is left out, which can move the gradients at and beside Sb. In our tests it moved some heavy elements' by next to nothing, and Bi's in Bi₂Se₃ by over half.", "The remaining notes are on the crystal's structure and ground state.", "The gap in r²SCAN is typically 20 to 30% too narrow, by our tests."], "values": {"sites": {"Na": {"Vzz_1e21_V_per_m2": -1.5, "asymmetry": 0.0, "isotope": "23Na", "quadrupole_coupling_size_MHz": 3.76, "highest_NQR_line_MHz": 1.88}, "Ba": {"Vzz_1e21_V_per_m2": -12.3, "asymmetry": 0.7, "isotope": "137Ba", "quadrupole_coupling_size_MHz": 70.2, "highest_NQR_line_MHz": 37.8}, "Sb": {"Vzz_1e21_V_per_m2": -0.57, "asymmetry": 0.0, "Vzz_axis": "along c", "isotope": "121Sb", "quadrupole_coupling_size_MHz": 7.42, "highest_NQR_line_MHz": 2.23}, "O": {"Vzz_1e21_V_per_m2": 7.61, "asymmetry": 0.1, "isotope": "17O", "quadrupole_coupling_size_MHz": 4.71, "highest_NQR_line_MHz": 1.41}}}, "structure": {"cell": {"a": 10.283, "c": 11.958}, "sites": [["Na", "6a", 0, 0, 0.25], ["Ba", "18e", 0.3502, 0, 0.25], ["Sb", "6b", 0, 0, 0], ["O", "36f", 0.0176, 0.1677, 0.4012]], "relaxed_in": "r²SCAN", "starting_structure": "a calculated one from the Materials Project"}, "ground_state": {"method": "r²SCAN", "program": "dft", "energy_above_hull_meV_per_atom": 0, "magnetic_order": "none"}, "notes_on_the_results": {"notes": ["By Löwdin's projections, Sb's p orbital along the axis of Vzz holds 0.63 electrons, and the two across it 0.61 each on average. These counts move charge from anions to cations, so they compare only between sites with like neighbours, and to about 0.03 electron. In our tests an imbalance of under 0.2 electron followed the gradient poorly."]}, "run_times": {"this_property": ["r²SCAN single point with electric field gradients (22 atoms, 112 k-points): 15 s on 4 vCPUs (AMD EPYC).", "r²SCAN single point (22 atoms, 112 k-points): 39 s on 4 vCPUs (AMD EPYC).", "Together these used 3.6 vCPU-minutes."]}}